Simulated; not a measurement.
{"formula": "Sn2AsTe", "space_group": "P-3m1", "property": "relaxed structure and formation energy", "method": {"name": "r²SCAN+rVV10", "program": "dft"}, "notes": ["A learned potential took the relaxation's first steps, and DFT finished it. No distortion of lower symmetry was looked for, except any that an order of spins or orbitals brings, so the crystal may be unstable against one.", "The values with spin–orbit coupling rest on a further run, with no atom moved. All the others leave it out.", "The hull is built from a list of measured and predicted phases of these elements, in the same method. Most of those were relaxed by a learned potential and then loosely by DFT, which in a few left the potential's cell as it was.", "The states at the Fermi level are averaged over about 0.1 eV.", "A label such as Sn1 counts that element's sites, in the structure's order.", "The formation energy is relative to grey Sn, grey As and trigonal Te.", "Our list of phases has no other structure of this formula, so none was compared."], "structure": {"cell": {"a": 4.171, "c": 21.656}, "sites": [["Sn", "2c", 0, 0, 0.223], ["Sn", "2d", "1/3", "2/3", 0.0742], ["Sn", "2d", "1/3", "2/3", 0.5921], ["As", "1a", 0, 0, 0], ["As", "2d", "1/3", "2/3", 0.8451], ["Te", "1b", 0, 0, 0.5], ["Te", "2d", "1/3", "2/3", 0.3202]], "relaxed_in": "r²SCAN+rVV10", "before_relaxation": {"source": "a calculated one from the Alexandria database", "space_group": "P-3m1", "cell": {"a": 4.27, "c": 21.389}, "sites": [["Sn", "2c", 0, 0, 0.2232], ["Sn", "2d", "1/3", "2/3", 0.0749], ["Sn", "2d", "1/3", "2/3", 0.592], ["As", "1a", 0, 0, 0], ["As", "2d", "1/3", "2/3", 0.8469], ["Te", "1b", 0, 0, 0.5], ["Te", "2d", "1/3", "2/3", 0.3187]]}}, "values": {"formation_energy_eV_per_atom": -0.144, "energy_above_hull_meV_per_atom": 45, "cohesive_energy_eV_per_atom": 3.27, "band_gap_eV": 0.0, "states_at_fermi_level_per_eV_per_atom": 0.49, "unenhanced_sommerfeld_coefficient_mJ_per_K2_per_mol_of_atoms": 1.15, "density_g_per_cm3": 6.72, "volume_Å3_per_atom": 27.19, "magnetic_order": "none", "formation_energy_with_spin_orbit_eV_per_atom": -0.136, "band_gap_with_spin_orbit_eV": 0.0, "states_at_fermi_level_with_spin_orbit_per_eV_per_atom": 0.5, "dimensions_of_bonding": 3, "is_polar": false, "nearest_neighbours_Å": {"Sn–As": 2.82, "Sn–Te": 3.07}, "neighbours": {"Sn1": "3 As at 2.82 Å and 3 Te at 3.20 Å [SnAs₃Te₃ octahedron, angles 81 to 95°]", "Sn2": "6 As (3 at 2.89 and 3 at 2.98 Å) [SnAs₆ octahedron]", "Sn3": "6 Te (3 at 3.07 and 3 at 3.13 Å) [SnTe₆ octahedron, angles 84 to 95°]", "As1 and As2": "6 Sn at 2.82 to 2.98 Å", "Te1 and Te2": "6 Sn at 3.07 to 3.20 Å"}, "lowest_mixture_of_other_formulas": [{"formula": "SnTe", "space_group": "Fm-3m", "share_of_atoms": 0.5, "formation_energy_eV_per_atom": -0.283, "structure_is_from": "the Materials Project"}, {"formula": "SnAs", "space_group": "I4mm", "share_of_atoms": 0.5, "formation_energy_eV_per_atom": -0.094, "structure_is_by_analogy": true}], "energy_above_that_mixture_meV_per_atom": 45}, "notes_on_the_results": {"notes": ["Through its 3 As and 3 Te, Sn1 shares edges with 12 Sn, and corners with 6 Sn (Sn–As/Te–Sn 175 to 177°). Through its 6 As, Sn2 shares edges with 12 Sn, and corners with 6 Sn (Sn–As–Sn 175 to 180°). Through its 6 Te, Sn3 shares edges with 12 Sn, and corners with 6 Sn (Sn–Te–Sn 177 to 180°).", "No lower state came from starting with parallel or opposed spins."], "on_the_method": {"known_error": "On compounds with a large volume per atom in our tests, it missed measured formation enthalpies by 0.06 eV per atom and volumes by 1.7% on average. Its competing phases and elements may have used any of our builds. Put on one zero, their energies agreed within 0.13 meV per atom in nine of ten, but about one magnetic run in fifty ended in another state."}}, "run_times": {"relaxation_and_ground_state": ["The learned potential PET-MAD, first guess at the structure, which DFT may not use (12 atoms): 10 s on 4 vCPUs (AMD EPYC).", "r²SCAN+rVV10 single point, 4 runs (12 atoms): from 9 s (144 k-points, light settings) to 15 s (36 k-points, spin-polarised) on 4 vCPUs (Intel Xeon), summing to 48 s.", "r²SCAN+rVV10 single point, 7 runs: from 5 s (12 atoms, 144 k-points, spin-polarised, light settings) to 25 s (24 atoms, 100 k-points, spin-polarised, light settings) on 16 vCPUs, summing to 84 s.", "r²SCAN+rVV10 relaxation, 2 runs (12 atoms): 10 s (144 k-points, 7 steps) and 28 s (288 k-points, 6 steps) on 16 vCPUs.", "r²SCAN+rVV10 single point with band energies (12 atoms, 200 k-points, bands at 100 k-points): 15 s on 16 vCPUs (Intel Xeon).", "r²SCAN+rVV10 single point with density of states (12 atoms, 98 k-points, 784-point k-mesh for the density of states): 13 s on 16 vCPUs (Intel Xeon).", "r²SCAN+rVV10+SOC single point with density of states (12 atoms, 98 k-points, 784-point k-mesh for the density of states): 34 s on 16 vCPUs (Intel Xeon).", "Together these used 53 vCPU-minutes."]}}